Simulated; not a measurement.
{"formula": "Rb3Nd2DySe6", "space_group": "C2/m", "property": "effective masses", "method": {"name": "r²SCAN+rVV10 without spin–orbit coupling or phonons, as the bare bands' conductivity masses, averaged over each edge's carriers at 300 K", "program": "Our DFT code and BoltzTraP2 26.3.1", "known_error": "We have no test with 4f electrons in the core, and in our tests against HSE06 with spin–orbit coupling, r²SCAN's mean masses were 8% off for the electrons of 12 semiconductors and 13% off for the holes of nine, which were mostly too light."}, "notes": ["A carrier's mass is the harmonic mean over directions.", "The distance to the next band is the least at one k-point, among the states within 0.1 eV of the edge.", "Real 4f levels, which are left out, can lie within the gap, and then take the place of a band edge.", "Coordinates of k are in the reciprocal axes of the conventional cell.", "The remaining notes are on the crystal's structure and ground state.", "Nd and Dy are calculated as trivalent, with their 4f electrons held in the core, so those moments and levels are left out. Their PAW files are pslibrary's, regenerated with an added f projector that was set by agreement with VASP.", "The gap in r²SCAN+rVV10 is usually too narrow, but the 4f levels that are left out, above all Pr's and Tb's, can really lie inside a wide gap, and make the real one narrower still."], "structure": {"cell": {"a": 7.425, "b": 12.861, "c": 8.286, "beta": 107.39}, "sites": [["Rb", "2a", 0, 0, 0], ["Rb", "4g", 0, 0.3315, 0], ["Nd", "4h", 0, 0.1664, 0.5], ["Dy", "2d", 0, 0.5, 0.5], ["Se", "4i", 0.2424, 0, 0.7019], ["Se", "8j", 0.2295, 0.3375, 0.7012]], "relaxed_in": "r²SCAN+rVV10", "starting_structure": "a calculated one from the Alexandria database"}, "values": {"electron_mass_mₑ": 0.53, "electron_masses_by_direction_mₑ": {"along b": 0.47, "along a": 0.47, "normal to the ab plane": 0.71}, "electron_density_of_states_mass_mₑ": 1.3, "effective_density_of_conduction_states_at_300_K_per_cm3": 3.8e+19, "conduction_bottom_at": "zone-boundary point k = (0, 1, 0)", "distance_to_the_next_conduction_band_eV": 0.3, "hole_mass_mₑ": 0.76, "hole_masses_by_direction_mₑ": {"along a": 0.55, "along b": 0.55, "normal to the ab plane": 3.2}, "hole_density_of_states_mass_mₑ": 1.4, "effective_density_of_valence_states_at_300_K_per_cm3": 4.3e+19, "valence_top_at": "Γ", "distance_to_the_next_valence_band_eV": 0.0}, "ground_state": {"method": "r²SCAN+rVV10", "program": "our DFT code", "energy_above_hull_meV_per_atom": 3, "magnetic_order_without_4f_moments": "none"}, "notes_on_the_results": {"notes": ["Two bands meet at the valence top, to within 5 meV."]}, "run_times": {"this_property": ["Our DFT code, r²SCAN+rVV10 single point with band energies, 6 runs (12 atoms, 3×3×3 k-mesh): from 7 s (bands at 55 k-points) to 35 s (bands at 320 k-points) on 16 vCPUs (Intel Xeon), summing to 2.4 min.", "BoltzTraP2, band interpolation and Boltzmann transport (12 atoms, 6 bands, 698 irreducible k-points): 38 s on 4 vCPUs (AMD EPYC).", "Together these used 41 vCPU-minutes."]}}